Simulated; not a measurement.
{"formula": "La6PtAs2", "space_group": "P-62m", "property": "Bader charges", "method": {"name": "r²SCAN+rVV10, with Bader's analysis of the density", "program": "our DFT code", "known_error": "In our tests on over 100 crystals, our DFT code's and VASP's mean charges of an element differed by 0.01 e in the median, and by about 0.3 e at most, in perchlorates, where our DFT code's match a calculation with all the electrons."}, "notes": ["A Bader charge is not an oxidation state: in a salt it's usually smaller, and in an alloy it also counts how the atoms share the space.", "Our own script averages the atoms' charges, and gives any maximum of the density on a bond between two like atoms of a non-metal or metalloid to those atoms.", "Electrons between the atoms, as in an electride, count as an atom's unless the density has a maximum there.", "The values leave out spin–orbit coupling."], "caution": "The crystal's structure or ground state is in some doubt; see the notes after the results.", "values": {"mean_charges_e": {"La": 0.95, "Pt": -2.14, "As": -1.78}, "mean_basin_volumes_Å3": {"La": 26.5, "Pt": 31.6, "As": 31.9}}, "structure": {"cell": {"a": 8.427, "c": 4.138}, "sites": [["La", "3f", 0.4204, 0, 0], ["La", "3g", 0.7452, 0, 0.5], ["Pt", "1a", 0, 0, 0], ["As", "2d", "1/3", "2/3", 0.5]], "relaxed_in": "r²SCAN+rVV10", "starting_structure": "a calculated one from the Alexandria database"}, "ground_state": {"method": "r²SCAN+rVV10", "program": "our DFT code", "energy_above_hull_meV_per_atom": 68, "magnetic_order": "ferrimagnetic", "kind_of_order_is_decided_in_this_method": false}, "notes_on_the_results": {"notes": ["The remaining notes are on the crystal's structure and ground state.", "The magnetic order is undecided, since most of the net moment is that of La spins, alone or in chains or layers, on which the other spins' couplings largely cancel, and no order was obtained that differs only in that these alternate. DFT often gives a metal weak moments that the real one lacks, so this one's may not be real.", "In its magnetic order, a distortion shifts atoms by up to 0.02 Å, which is averaged out in the structure that is given."]}, "run_times": {"this_property": ["Our DFT code, r²SCAN+rVV10 single point with Bader charges, 2 runs (9 atoms, 432 k-points, spin-polarised): 2.6 to 4.1 min each on 16 vCPUs (Intel Xeon)."]}}